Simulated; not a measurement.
{"formula": "Ag5Al7", "space_group": "Pm", "property": "orbital make-up of the electronic states", "method": {"name": "r²SCAN, with Löwdin's projections of the states", "program": "our DFT code", "known_error": "In our tests on 61 crystals, our DFT code and VASP agreed within 0.05 eV on a centre and 1 point on a share nine times in ten, but another choice of orbitals often changes a share by 10 to 60% of itself, and typically moves a centre by 0.1 eV, or by 0.3 for an early metal's d and 0.7 for a metal's p."}, "notes": ["Our DFT code projects the states on free atoms' orbitals, made orthogonal by Löwdin's method, and our own script averages over energy, so counts and shares are approximate.", "A shell's centre is the mean energy of the middle 80% of its filled states, over all its element's atoms, and its marks are the means around their 10% and 90% points. Its count includes its share of the bonds, so a formally empty shell has one too.", "Energies are from the Fermi level, and states are counted down to −12 eV, or −17 for Al 3p. A shell may have gaps between its marks, so its centre is a mean and needn't be a level. Weight in a distant band can pull a mark far out, and the centre too.", "Densities of states are of both spins, and are converged to about 5%, except beside narrow peaks and in dips. Those at the Fermi level are averaged over about 0.1 eV, so beside a steep edge they take in its tail.", "The rest of the states lies in shells that aren't named, such as most elements' outer s, or in no orbital, as between the atoms. Most metals' empty p shells aren't projected on, so their neighbours' counts and shares take in part of that weight."], "structure": {"cell": {"a": 5.663, "b": 3.952, "c": 9.251, "beta": 107.82}, "sites": [["Ag", "1a", 0, 0, 0], ["Ag", "1a", 0.1876, 0, 0.3433], ["Ag", "1a", 0.4915, 0, 0.9953], ["Ag", "1b", -0.0017, 0.5, 0.5174], ["Ag", "1b", 0.8278, 0.5, 0.1783], ["Al", "1a", 0.3391, 0, 0.673], ["Al", "1a", 0.6728, 0, 0.3361], ["Al", "1a", 0.8284, 0, 0.6744], ["Al", "1b", 0.1644, 0.5, 0.8384], ["Al", "1b", 0.3277, 0.5, 0.1691], ["Al", "1b", 0.5036, 0.5, 0.5087], ["Al", "1b", 0.6691, 0.5, 0.8444]], "relaxed_in": "r²SCAN", "starting_structure": "a calculated one from the Alexandria database"}, "values": {"filled_shells": {"Ag 4d": {"electrons_per_atom": 9.7, "centre_eV": -5.76, "lower_mark_eV": -6.9, "upper_mark_eV": -4.3}, "Al 3p": {"electrons_per_atom": 2.3, "centre_eV": -4.25, "lower_mark_eV": -8.3, "upper_mark_eV": -0.8}}, "states_at_the_fermi_level_per_eV_per_atom": 0.3, "mean_states_per_eV_per_atom_in_ranges_from_the_fermi_level": {"−1.5 to 0 eV": 0.31, "−0.3 to 0 eV": 0.35, "0 to 0.3 eV": 0.26, "0 to 1.5 eV": 0.31}, "shares_at_the_fermi_level_percent": {"Al 3p": 53, "Ag 4d": 9, "the rest": 38}, "states_at_the_fermi_level_per_eV_per_atom_of_its_element": {"Ag 4d": 0.063, "Al 3p": 0.28}}, "ground_state": {"method": "r²SCAN", "program": "our DFT code", "energy_above_hull_meV_per_atom": 43, "magnetic_order": "none"}, "notes_on_the_results": {"notes": ["Within 1.5 eV of the Fermi level the density of states, per eV and atom and averaged over about 0.1 eV, is highest (0.36) at −0.20 eV. Within 1.5 eV of the Fermi level it is lowest (0.26) at +0.15 eV.", "The remaining notes are on the crystal's structure and ground state.", "Another structure of this formula, one from Alexandria in space group Amm2, lies 8 meV per atom below the crystal."]}, "run_times": {"this_property": ["Our DFT code, r²SCAN single point with density of states (12 atoms, 252 k-points, 1,632-point k-mesh for the density of states): 93 s on 16 vCPUs (Intel Xeon)."]}}